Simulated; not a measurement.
{"formula": "W3Co20B6", "space_group": "Fm-3m", "property": "Bader charges", "method": {"name": "r²SCAN, with Bader's analysis of the density", "program": "our DFT code", "known_error": "In our tests on over 100 crystals, our DFT code's and VASP's mean charges of an element differed by 0.01 e in the median, and by about 0.3 e at most, in perchlorates, where our DFT code's match a calculation with all the electrons."}, "notes": ["A Bader charge is not an oxidation state: in a salt it's usually smaller, and in an alloy it also counts how the atoms share the space.", "Our own script averages the atoms' charges, and gives any maximum of the density on a bond between two like atoms of a non-metal or metalloid to those atoms.", "Electrons between the atoms, as in an electride, count as an atom's unless the density has a maximum there.", "The values leave out spin–orbit coupling.", "The remaining notes are on the crystal's structure and ground state.", "r²SCAN puts the magnetic metals Cr, Fe and Co too low in energy beside many of their compounds, so one that has been made can seem unstable, most of all where that element is among its competing phases.", "r²SCAN can give a metal moments that are too large, or that the real one lacks, and can choose the wrong order."], "structure": {"cell": {"a": 10.437}, "sites": [["W", "4a", 0, 0, 0], ["W", "8c", 0.25, 0.25, 0.25], ["Co", "32f", 0.3823, 0.3823, 0.3823], ["Co", "48h", 0, 0.172, 0.172], ["B", "24e", 0.2722, 0, 0]], "relaxed_in": "r²SCAN", "starting_structure": "a calculated one from the Alexandria database"}, "values": {"mean_charges_e": {"W": 0.86, "Co": 0.0, "B": -0.44}, "mean_basin_volumes_Å3": {"W": 13.6, "Co": 10.0, "B": 7.3}}, "ground_state": {"method": "r²SCAN", "program": "our DFT code", "energy_above_hull_meV_per_atom": 60, "magnetic_order": "ferromagnetic"}, "run_times": {"this_property": ["Our DFT code, r²SCAN single point with Bader charges (29 atoms, 432 k-points, spin-polarised): 1.7 min on 16 vCPUs (Intel Xeon)."]}}